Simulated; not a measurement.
{"formula": "YPtSb", "space_group": "F-43m", "property": "quasiparticle band gap", "method": {"name": "G₀W₀ from r²SCAN with the DFT code's correction for the incomplete basis, without phonons or spin–orbit coupling, but for the values that name the coupling", "program": "The DFT code, with the basis correction from", "known_error": "In our tests on 13 compounds of Ru, Pd, Os, Ir or Pt, G₀W₀ from r²SCAN with the basis correction and the self-energy's diagonal alone missed 8 measured band gaps by 0.1 eV on average (by 13% in the median) and by 0.3 at worst, and was too wide in 5 and too narrow in 3. It lay from 0.12 eV below to 0.54 eV above the 5 measured optical gaps, which excitons can lower, and differed from them by 10% in the median. Spin–orbit coupling was included in those tests."}, "notes": ["For the gap with spin–orbit coupling, each band edge is moved as the coupling moves it in r²SCAN.", "The remaining notes are on the crystal's structure and ground state.", "The ground state's two gaps alone don't show whether spin–orbit coupling has inverted the bands."], "values": {"band_gap_eV": 0.55, "gap_type": "direct", "valence_top_at": "Γ", "conduction_bottom_at": "Γ", "least_direct_gap_eV": 0.55, "numerical_error_eV": 0.25, "quasiparticle_weight_at_valence_top": 0.77, "quasiparticle_weight_at_conduction_bottom": 0.77, "gap_between_the_same_states_in_r²SCAN_eV": 0.46, "gap_between_the_same_states_with_bare_exchange_eV": 4.5, "band_gap_with_spin_orbit_eV": 0.35, "least_direct_gap_with_spin_orbit_eV": 0.35}, "measured": ["Measured: band gap 0.16 eV (high-temperature resistivity)."], "structure": {"cell": {"a": 6.585}, "sites": [["Y", "4a", 0, 0, 0], ["Pt", "4c", 0.25, 0.25, 0.25], ["Sb", "4b", 0.5, 0.5, 0.5]], "relaxed_in": "r²SCAN", "starting_structure": "a measured one from the Crystallography Open Database"}, "ground_state": {"method": "r²SCAN", "program": "dft", "energy_above_hull_meV_per_atom": 0, "band_gap_eV": 0.46, "band_gap_with_spin_orbit_eV": 0.25, "magnetic_order": "none"}, "notes_on_the_results": {"notes": ["On 216 k-points, with the screening and the empty bands cut off at 100 eV, G₀W₀'s gap is an unconverged 0.70 eV between the final edge states. Extrapolating the mesh, from 64 and 216 points, changes that by +0.02 eV. The DFT code's own correction for the incomplete basis, taken from two further runs on that finer mesh, one without it and one with it and with the program's own choice of bands and screening cutoff, changes it by −0.17 eV. The numerical error is about ±0.25 eV, mostly from the basis. The basis's share of that error isn't measured for this crystal, but is taken as 40% of the correction, and at least 0.25 eV.", "The compact d levels of Pt converge very slowly with the basis in GW, so where they form a band edge, the gap rests on the DFT code's correction for that basis, and may be off by a few tenths of an eV. Its accuracy isn't established for Pt, where the error may be larger.", "With the coupling, r²SCAN's least direct gap is 0.25 eV. Its bands are taken not to be inverted, since the states on the gap's two sides don't exchange their weights on the elements.", "As is usual, this G₀W₀ takes only the self-energy's diagonal, and linearises the quasiparticle equation. The weights Z are from the runs without the basis correction.", "The DFT code gives the quasiparticle levels and their correction for the basis, and our own scripts extrapolate them in k-points and interpolate them onto a denser mesh of k-points."]}, "run_times": {"this_property": ["G₀W₀@r²SCAN quasiparticle energies with their ground state, 2 runs (3 atoms, 184 bands, 100 eV screening cutoff): 9 s (4×4×4 k-mesh) and 21 s (6×6×6 k-mesh) on 4 vCPUs (Intel Xeon).", "r²SCAN single point with band energies, 2 runs (3 atoms): 4 s (7×7×7 k-mesh, bands at 13 k-points) and 4 s (6×6×6 k-mesh, bands at 7 k-points) on 4 vCPUs (Intel Xeon).", "G₀W₀@r²SCAN quasiparticle energies without the basis correction, with their ground state (3 atoms, 6×6×6 k-mesh, 184 bands, 100 eV screening cutoff): 80 s on 4 vCPUs (Intel Xeon).", "G₀W₀@r²SCAN quasiparticle energies with the basis correction, with their ground state (3 atoms, 6×6×6 k-mesh, 128 bands, 100 eV screening cutoff): 77 s on 4 vCPUs (Intel Xeon).", "r²SCAN+SOC single point with band energies, 2 runs (3 atoms, 6×6×6 k-mesh): 7 s (bands at 7 k-points) and 9 s (with a search for the band edges over many further k-points) on 4 vCPUs (Intel Xeon).", "Together these used 14 vCPU-minutes."]}}